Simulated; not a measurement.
{"film": "amorphous HfO₂", "gas": "O₂", "method": "Plane-wave PAW DFT in VASP 6.6.1, at Γ, in fixed periodic cells with one neutral molecule or atom of the gas. The learned potential PET-MAD-S 1.6, with D3, proposed the sites and paths, and chose the optimiser's steps. It knows no spin, so it was shown N₂ in place of O₂. The search can therefore miss places where O₂ takes an electron from the film or reacts with it. Any structure here was then relaxed on r²SCAN+rVV10's own forces, with a cutoff of 400 eV and VASP's standard PAW datasets for most non-metals. Those settings also gave the vibrations, and leave multiple bonds such as N₂'s about 1% too long. Energies are single points at those structures, with more accurate datasets and a cutoff of 600 eV, in r²SCAN+rVV10, rev-vdW-DF2, PBE0-D3(BJ) and r²SCAN. The last lacks long-range dispersion, and any of them may prefer another site or path than the first's. O₂ is held in its triplet. Energies have no zero-point or thermal term, unless they say so.", "cells": "The film is modelled by 6 periodic cells, with no surface, which were chosen from 12 for a low energy and a wide gap. First the learned potential PET-MAD-S 1.6 quenched them from the melt at a median of about 70 K/ps, with springs to keep hot anions from pairing. r²SCAN, in an earlier build of our DFT code, then aged each by keeping whichever of over 100 local disturbances lowered it, and r²SCAN+rVV10 relaxed it to zero stress. This case tried 5 of them, with their atoms relaxed again in VASP.", "check_against_measurements": "This case has no verdict of its own. r²SCAN+rVV10's medians, with zero-point energy, were compared with measurements by marks that were set beforehand. Plain, melt-quenched amorphous SiO₂ passes, against silica glass. For He, Ne, H₂, O₂, Ar and N₂ the barriers to diffusion are off by 0.11 eV (14%) on average, and the permeabilities, at 200 to 1,000 °C, by a factor of 5. With Kr too, the permeabilities' activation energies are off by 0.16 eV (19%). Ar's barriers are too high, and O₂'s and N₂'s too low. SiO₂ of ordinary density that was built by bond switching is too open: its permeabilities are about 30 times too high, and their activation energies just miss their mark of 25%. A looser set of four barriers to diffusion, whose real films may differ from these cells, is off by 44%, and misses its mark of 35%. He's in amorphous ZrSiO₄ is within 1%, and water's is too low by under 10% in SiO₂ and by about a quarter in porous SiCOH, but H₂'s in hydrogenated carbon is six times too high. Against membranes that probably have pores or defects, with no mark, the activation energies of He and H₂ in SiC:H are six to eight times too high, and in the most methylated SiCOH, He's is about 20% too high and CO₂'s a third of the measured one. So a deposited film may pass a gas far more easily than these cells do.", "known_errors": "These are of the barrier to permeation in r²SCAN+rVV10, with percentages of the values' mean size. A case's cells scatter by 0.42 eV (37%) on average, as a standard deviation, so a median of five is itself rough. In cells of 22 films, nearly all of light elements, eight k-points or single points in a second code (our DFT code) each moved it by under 0.01 eV (under 1%) on average. Relaxing at the final settings moved it by 0.02 eV (1%), mostly through one cell that fell by a fifth. In the learned potential, eight copies of the cell with one molecule lowered it by 0.04 eV (3%) on average, and by up to 0.12 eV, in the 20 that converged. A harder search from another seed gave the same value, to 0.03 eV, in 24 of 28 cells, a lower one in two, a higher one in one, and no path in one. ", "film_alone": {"atoms_in_a_cell": {"Hf": 36, "O": 72}, "density_g_per_cm3": 9.67, "median_gap_at_Γ_eV": {"r²SCAN+rVV10": 4.43, "rev-vdW-DF2": 3.94, "PBE0-D3(BJ)": 6.33, "r²SCAN": 4.45}}, "definitions": "A cell's path is the lowest that was found on which the gas can go on without end, in any one direction, through the periodic film. A window is a narrow place between two voids, and a top is a maximum of the energy along a path. The barrier to permeation is the highest top's energy minus the free gas's, and is negative where the whole path lies below that. The barrier to diffusion is that top's energy minus the cell's lowest site's, for a gas that has come to equilibrium among the sites. The gas has to stay whole, with no new covalent bond, though it may bind to a metal's ion, and H₂O, NH₃, HF and H₂ to any cation. Nothing here includes pinholes, cracks, grain boundaries, pores wider than a cell or transport after a reaction, any of which can carry far more in a real film. The potential searched the windows, dropping any hop in which the gas reacts, and it alone shows that a path joins up. DFT converged those of its tops that could be the highest, and their rivals, and then relaxed to both sides of the highest. A ring is a loop of the film's bonds at that top. The gas is followed in straight lines from the top to the minima on both sides, and may cross the smallest ring well before or after the top, which counts only if that ring is still whole. A larger ring is also named if one was found around the gas at the top. A top's lowest vibration is taken for the one along the path, and is left out. The gas's vibrations are harmonic, with the film held. One whose force constant is negative or under 0.05 eV/Å² is listed as soft, and is raised to that wherever it's used. The film's strain energy is that of its atoms as they stand, with the gas taken away, minus the relaxed film's. Two of the film's atoms count as bonded up to 0.33 Å beyond their covalent radii's sum, but not a metal to a metal, Si or Ge, nor two cations that only share an edge. A bond is listed as broken or made only if their distance also changes by more than 0.5 Å.", "cells_with_a_value": 4, "doubts": ["Some of these results are doubtful; see the notes after them."], "median_barrier_to_permeation_eV": {"r²SCAN+rVV10": 3.48, "rev-vdW-DF2": 3.39, "PBE0-D3(BJ)": 4.17, "r²SCAN": 3.87}, "methods_with_dispersion_agree_on_that": {"on_the_sign": true, "spread_eV": 0.78, "as_a_percent_of_r²SCAN+rVV10's": 22}, "median_barrier_to_diffusion_eV": {"r²SCAN+rVV10": 2.48, "rev-vdW-DF2": 2.32, "PBE0-D3(BJ)": 2.86, "r²SCAN": 2.47}, "r²SCAN+rVV10's_medians_with_the_gas's_zero-point_energy_eV": {"permeation": 3.53, "diffusion": 2.48}, "rough_permeability": {"about": "By transition-state theory at each cell's highest top alone: (kT/h) × (q_top/q_gas) × exp(−E/kT) × L²/(3V) ÷ RT. E is the barrier to permeation with no zero-point energy, L the path's repeat and V the cell's volume. q_top is the partition function of the gas's vibrations there, less the lowest, and q_gas the free ideal gas's in a unit volume, both from the bottoms of their wells. Every method takes r²SCAN+rVV10's vibrations. For a dilute gas, the flux through a film is this times the difference in pressure, divided by the thickness. It leaves out other paths and tops, tunnelling, the film's own motion and any change in the film on heating. It's therefore uncertain by a power of ten at best, and by many where the barrier is high, the film is cold or the cells differ.", "median_log10_of_mol_per_m_s_Pa": {"25 °C": {"r²SCAN+rVV10": -75.3, "rev-vdW-DF2": -73.9, "PBE0-D3(BJ)": -87.0, "r²SCAN": -81.9}, "200 °C": {"r²SCAN+rVV10": -53.3, "rev-vdW-DF2": -52.4, "PBE0-D3(BJ)": -60.7, "r²SCAN": -57.5}, "400 °C": {"r²SCAN+rVV10": -42.1, "rev-vdW-DF2": -41.5, "PBE0-D3(BJ)": -47.3, "r²SCAN": -45.1}}, "r²SCAN+rVV10's_in_each_cell": {"25 °C": [-79.9, -70.8, -85.5, -66.3], "200 °C": [-56.1, -50.6, -59.8, -47.6], "400 °C": [-44.0, -40.3, -46.7, -38.0]}}, "by_cell": {"cell 2": {"search": "The potential tried 71 windows and relaxed 176 hops among 85 sites, in 78,784 force calls. The path repeats after 18.9 Å. DFT was run at 2 of its 20 tops, and at 0 of rival paths. It found a dip beside the highest, and so searched on beyond that.", "highest_top": {"energy_above_the_free_gas_eV": {"r²SCAN+rVV10": 3.76, "rev-vdW-DF2": 3.6, "PBE0-D3(BJ)": 4.5, "r²SCAN": 4.18}, "r²SCAN+rVV10": {"it_is": "a converged saddle", "zero-point_energy_above_the_free_gas's_eV": 0.05, "gas's_wavenumbers_per_cm": [260, 340, 370, 460, 1050], "gas's_bonds_Å": [1.334], "nearest_contacts_Å": "O···O 2.11, O···O 2.23, O···Hf 2.29, O···O 2.36, O···Hf 2.37, O···O 2.44", "gas's_Bader_charge": -0.66, "gas's_share_of_its_free_spin": 0.59, "from_its_centre_to_the_untouched_film's_nearest_atom_Å": 1.52, "film's_largest_move_Å": "O 0.91", "film's_strain_energy_eV": 3.11, "film's_bonds_changed": {"broken": {"Hf–O": 3}, "made": {"Hf–O": 6}}, "gas's_atoms_from_its_centre_Å": "O -0.35 -0.56 -0.11; O 0.35 0.56 0.11", "film's_atoms_within_4_Å_of_that_centre": "O 0.82 -1.72 1.21; Hf -1.61 1.55 0.74; O 0.55 -0.98 -2.11; O -1.03 1.20 -1.83; O -0.22 0.85 2.38; Hf 0.99 1.08 -2.11; O -2.13 -0.42 1.64; Hf 1.71 0.09 2.19; O 2.76 0.34 0.41; Hf -1.61 -0.78 -2.39; O -3.07 0.81 -0.50; O -0.25 3.07 0.96; O -2.51 -1.83 -0.91; Hf -1.10 -2.27 2.28; O 1.61 2.88 -1.64; O 0.53 -1.45 3.50; Hf 1.44 -3.60 0.44; O 3.10 0.76 -2.35; Hf 1.61 3.63 0.25"}}, "barrier_to_diffusion_eV": {"r²SCAN+rVV10": 2.04, "rev-vdW-DF2": 1.57, "PBE0-D3(BJ)": 2.55, "r²SCAN": 2.09}, "the_step_across_that_top_in_r²SCAN+rVV10": {"gas's_move_Å": 0.4, "film's_largest_move_Å": 0.7, "top_above_the_minima_on_its_two_sides,_at_the_relaxations'_settings_eV": [0.17, 0.1]}}, "cell 3": {"search": "The potential tried 71 windows and relaxed 117 hops among 76 sites, in 72,877 force calls. The path repeats after 10.9 Å. DFT was run at 2 of its 8 tops, and at 12 of rival paths. It found a dip beside the highest, and so searched on beyond that.", "highest_top": {"energy_above_the_free_gas_eV": {"r²SCAN+rVV10": 3.19, "rev-vdW-DF2": 3.19, "PBE0-D3(BJ)": 3.84, "r²SCAN": 3.56}, "r²SCAN+rVV10": {"it_is": "the highest of a few structures that were relaxed across the path, as no saddle converged near the proposed one", "zero-point_energy_above_the_free_gas's_eV": 0.05, "gas's_wavenumbers_per_cm": [280, 330, 370, 390, 1130], "gas's_bonds_Å": [1.312], "nearest_contacts_Å": "O···O 2.17, O···O 2.18, O···O 2.24, O···Hf 2.29, O···Hf 2.43, O···O 2.44", "gas's_Bader_charge": -0.54, "gas's_share_of_its_free_spin": 0.69, "from_its_centre_to_the_untouched_film's_nearest_atom_Å": 1.73, "film's_largest_move_Å": "O 0.98", "film's_strain_energy_eV": 1.41, "part_of_that_which_stays_once_the_film_is_relaxed_without_the_gas_eV": 0.24, "film's_bonds_changed": {"broken": {"Hf–O": 3}, "made": {"Hf–O": 1}}, "gas's_atoms_from_its_centre_Å": "O -0.13 0.48 -0.43; O 0.13 -0.48 0.43", "film's_atoms_within_4_Å_of_that_centre": "O 0.79 1.79 1.03; O 1.97 0.07 -1.10; Hf 1.01 -1.77 -1.24; Hf -1.28 1.80 1.25; O -0.85 -1.12 -2.12; O -2.17 1.24 -0.47; O -2.14 -0.85 1.36; Hf 2.42 0.33 1.09; Hf -2.53 -0.77 -0.84; O -0.08 -3.01 -0.05; O 2.14 -1.84 1.17; O 1.58 -0.15 2.97; O -1.46 1.01 3.09; O 0.49 2.69 -2.33; Hf 2.11 1.46 -2.58; Hf -1.58 -2.99 1.40; O -2.63 -2.67 -0.44; O -0.67 3.75 0.89"}}, "barrier_to_diffusion_eV": {"r²SCAN+rVV10": 2.86, "rev-vdW-DF2": 2.69, "PBE0-D3(BJ)": 3.17, "r²SCAN": 2.85}, "the_step_across_that_top_in_r²SCAN+rVV10": {"gas's_move_Å": 1.9, "film's_largest_move_Å": 0.3, "smallest_ring_found_that_the_gas_passes_through": "Hf₄O₄", "top_above_the_minima_on_its_two_sides,_at_the_relaxations'_settings_eV": [0.22, 1.16]}}, "cell 4": {"search": "The potential tried 70 windows and relaxed 119 hops among 96 sites, in 74,189 force calls. The path repeats after 15.0 Å. DFT was run at 3 of its 13 tops, and at 13 of rival paths.", "highest_top": {"energy_above_the_free_gas_eV": {"r²SCAN+rVV10": 4.09, "rev-vdW-DF2": 3.98, "PBE0-D3(BJ)": 4.9, "r²SCAN": 4.47}, "r²SCAN+rVV10": {"it_is": "a converged saddle", "zero-point_energy_above_the_free_gas's_eV": 0.05, "gas's_wavenumbers_per_cm": [300, 330, 390, 430, 930], "gas's_bonds_Å": [1.37], "nearest_contacts_Å": "O···O 2.09, O···O 2.17, O···O 2.24, O···O 2.24, O···Hf 2.29, O···Hf 2.35", "gas's_Bader_charge": -0.73, "gas's_share_of_its_free_spin": 0.57, "from_its_centre_to_the_untouched_film's_nearest_atom_Å": 1.77, "film's_largest_move_Å": "O 0.80", "film's_strain_energy_eV": 2.39, "film's_bonds_changed": "none", "gas's_atoms_from_its_centre_Å": "O -0.48 0.12 0.47; O 0.48 -0.12 -0.47", "film's_atoms_within_4_Å_of_that_centre": "O 0.88 -0.92 1.80; O 0.78 2.09 -0.31; Hf -0.72 1.45 -1.62; Hf 1.35 1.17 1.51; O 0.24 -1.86 -1.61; O -2.06 -0.21 -1.50; O -1.84 1.83 -0.02; Hf 1.64 -2.35 0.10; Hf -1.62 -2.29 -0.89; O -0.32 -2.88 0.66; O -2.57 -1.59 0.78; O -0.27 2.21 2.30; Hf -3.23 0.31 0.23; O 3.12 -0.97 -0.43; Hf -0.87 -2.08 2.53; O 3.05 1.66 0.50; O -2.70 0.73 2.21; O 0.85 2.23 -2.88; Hf 2.52 2.59 -1.29; O 2.96 0.19 2.68"}}, "barrier_to_diffusion_eV": {"r²SCAN+rVV10": 3.05, "rev-vdW-DF2": 2.86, "PBE0-D3(BJ)": 3.29, "r²SCAN": 3.05}, "the_step_across_that_top_in_r²SCAN+rVV10": {"gas's_move_Å": 3.3, "film's_largest_move_Å": 1.2, "smallest_ring_found_that_the_gas_passes_through": "Hf₄O₄"}}, "cell 5": {"search": "The potential tried 70 windows and relaxed 84 hops among 76 sites, in 45,545 force calls. The path repeats after 15.1 Å. DFT was run at 3 of its 13 tops, and at 2 of rival paths. It found a dip beside the highest, and so searched on beyond that.", "highest_top": {"energy_above_the_free_gas_eV": {"r²SCAN+rVV10": 2.96, "rev-vdW-DF2": 2.95, "PBE0-D3(BJ)": 3.59, "r²SCAN": 3.34}, "r²SCAN+rVV10": {"it_is": "a converged saddle", "zero-point_energy_above_the_free_gas's_eV": 0.05, "gas's_wavenumbers_per_cm": [220, 260, 330, 430, 1130], "gas's_bonds_Å": [1.304], "nearest_contacts_Å": "O···O 2.11, O···O 2.32, O···Hf 2.33, O···O 2.39, O···Hf 2.39, O···O 2.41", "gas's_Bader_charge": -0.54, "gas's_share_of_its_free_spin": 0.7, "from_its_centre_to_the_untouched_film's_nearest_atom_Å": 1.64, "film's_largest_move_Å": "O 1.19", "film's_strain_energy_eV": 1.9, "film's_bonds_changed": {"broken": {"Hf–O": 3}, "made": {"Hf–O": 3}}, "gas's_atoms_from_its_centre_Å": "O -0.27 -0.15 0.57; O 0.27 0.15 -0.57", "film's_atoms_within_4_Å_of_that_centre": "O 1.37 -1.78 0.72; O -1.67 1.37 0.99; O 1.40 1.78 0.77; O -1.37 -1.34 -1.51; Hf -0.52 -2.46 0.84; Hf 2.39 -0.03 1.15; Hf -1.21 0.49 -2.42; Hf -0.35 2.77 0.21; O -0.69 2.41 -1.77; O -2.23 -1.42 1.65; O 3.01 -0.55 -0.80; Hf 1.90 -2.30 -1.25; O 0.61 0.31 -3.27; Hf -3.39 0.18 0.57; O -3.13 0.80 -1.41; O 0.22 -3.50 -0.73; O -0.03 -2.25 2.87; O 2.16 -0.07 3.25"}}, "barrier_to_diffusion_eV": {"r²SCAN+rVV10": 2.11, "rev-vdW-DF2": 1.94, "PBE0-D3(BJ)": 2.33, "r²SCAN": 2.1}, "the_step_across_that_top_in_r²SCAN+rVV10": {"gas's_move_Å": 2.5, "film's_largest_move_Å": 1.7, "smallest_ring_found_that_the_gas_passes_through": "Hf₄O₄", "top_above_the_minima_on_its_two_sides,_at_the_relaxations'_settings_eV": [0.49, 1.15]}}}, "notes_on_the_results": {"doubts": ["The gas broke up or bonded to the film in r²SCAN+rVV10's runs at 24 of 63 sites and tops. Those runs are left out. Many starts force it into tight places, so that share isn't a likelihood. Such a reaction could hold it more tightly, or carry it through in another form. A path also has to go round any hop in which it reacts, which can make the barrier far higher.", "There is no value in cell 1. r²SCAN+rVV10 was run at 16 of the proposed tops, which left no path whose highest top it had converged. The gas reacted at 11. It failed at 1.", "A cell with no path may be one of the higher ones, which would leave the medians too low.", "Across cell 2's highest top the gas's centre moves only 0.4 Å, so there it only turns or shifts, and a lower path may avoid that.", "At cell 2's highest top, the gas has taken 0.7 of an electron, so it's partly an ion, which semilocal functionals tend to favour.", "At cell 2's highest top, some of the gas's spin has passed to the film.", "The search in cell 2 stopped at its limit, so a lower path is more likely to have been missed there.", "At cell 3's highest top, the gas has taken 0.5 of an electron, so it's partly an ion, which semilocal functionals tend to favour.", "At cell 3's highest top, some of the gas's spin has passed to the film.", "The search in cell 3 stopped at its limit, so a lower path is more likely to have been missed there.", "At cell 4's highest top, the gas has taken 0.7 of an electron, so it's partly an ion, which semilocal functionals tend to favour.", "At cell 4's highest top, some of the gas's spin has passed to the film.", "The search in cell 4 stopped at its limit, so a lower path is more likely to have been missed there.", "At cell 4's lowest site, the gas has taken 0.3 of an electron, so it's partly an ion, which semilocal functionals tend to favour.", "At cell 5's highest top, the gas has taken 0.5 of an electron, so it's partly an ion, which semilocal functionals tend to favour.", "At cell 5's highest top, some of the gas's spin has passed to the film.", "The search in cell 5 stopped at its limit, so a lower path is more likely to have been missed there."]}, "run_times": ["r²SCAN+rVV10 relaxation and vibrations of the free gas, in VASP (2 atoms): 442 s on 16 vCPUs (AMD EPYC).", "single points in r²SCAN+rVV10, then rev-vdW-DF2, then r²SCAN, then PBE0-D3(BJ), in VASP, 15 runs (2 to 110 atoms): 340 to 11,750 s each on 16 vCPUs (AMD EPYC, Intel Xeon).", "r²SCAN+rVV10 relaxation of the film alone, in VASP, 11 runs (108 atoms): 237 to 1,458 s each on 16 vCPUs (AMD EPYC, Intel Xeon).", "the search for sites and paths with the learned potential PET-MAD-S 1.6, 5 runs (110 atoms): 8,524 to 12,373 s each on 16 vCPUs (AMD EPYC, Intel Xeon).", "r²SCAN+rVV10 relaxation of the gas at a site, in VASP, 10 runs (110 atoms): 897 to 4,867 s each on 16 vCPUs (AMD EPYC, Intel Xeon).", "r²SCAN+rVV10 search for the saddle at a top, in VASP, 58 runs (110 atoms): 1,286 to 13,574 s each on 16 vCPUs (AMD EPYC, Intel Xeon).", "single points in r²SCAN+rVV10, in VASP, 9 runs (108 atoms): 294 to 557 s each on 16 vCPUs (AMD EPYC, Intel Xeon).", "r²SCAN+rVV10 vibrations of the gas in the held film, in VASP, 9 runs (110 atoms): 1,328 to 3,949 s each on 16 vCPUs (AMD EPYC, Intel Xeon).", "r²SCAN+rVV10 relaxations from both sides of the highest top, in VASP, 5 runs (110 atoms): 3,377 to 12,981 s each on 16 vCPUs (AMD EPYC, Intel Xeon)."]}